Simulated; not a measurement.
{"formula": "Sr8PdGa2", "space_group": "C2/m", "property": "electric field gradients and quadrupole couplings", "method": {"name": "r²SCAN", "program": "our DFT code", "known_error": "These runs use our DFT code's usual PAW data, as the ground state did."}, "notes": ["The gradients are for atoms at rest. Vzz is the tensor's principal value of largest size. A coupling is the size of eQVzz/h, for the isotope's tabulated quadrupole moment Q (Stone, IAEA, INDC(NDS)-0833, 2021). A site's number counts its element's sites in the structure's order.", "The gradients are those of the magnetic state, whose order, uneven filling of the orbitals or slight distortion can give a site a gradient or an asymmetry that the structure's symmetry forbids. Where it makes a site's atoms differ, the largest is given. An NQR line leaves out the hyperfine field of that order, which would split it."], "caution": "Some of these results are doubtful; see the notes after them.", "structure": {"cell": {"a": 20.135, "b": 5.559, "c": 7.667, "beta": 106.26}, "sites": [["Sr", "4i", 0.0937, 0, 0.4271], ["Sr", "4i", 0.163, 0, 0.9615], ["Sr", "4i", 0.289, 0, 0.6832], ["Sr", "4i", 0.465, 0, 0.1961], ["Pd", "2a", 0, 0, 0], ["Ga", "4i", 0.3143, 0, 0.2851]], "relaxed_in": "r²SCAN", "starting_structure": "a calculated one from the Alexandria database"}, "values": {"sites": {"Sr1": {"Vzz_1e21_V_per_m2": 4.67, "asymmetry": 0.98, "isotope": "87Sr", "quadrupole_coupling_size_MHz": 34.4, "highest_NQR_line_MHz": 5.26}, "Sr2": {"Vzz_1e21_V_per_m2": 0.98, "asymmetry": 0.98, "isotope": "87Sr", "quadrupole_coupling_size_MHz": 7.22, "highest_NQR_line_MHz": 1.1}, "Sr3": {"Vzz_1e21_V_per_m2": 1.72, "asymmetry": 0.04, "isotope": "87Sr", "quadrupole_coupling_size_MHz": 12.7, "highest_NQR_line_MHz": 2.11}, "Sr4": {"Vzz_1e21_V_per_m2": 3.01, "asymmetry": 0.97, "isotope": "87Sr", "quadrupole_coupling_size_MHz": 22.2, "highest_NQR_line_MHz": 3.41}, "Pd": {"Vzz_1e21_V_per_m2": -2.41, "asymmetry": 0.17, "isotope": "105Pd", "quadrupole_coupling_size_MHz": 38.5, "highest_NQR_line_MHz": 11.5}, "Ga": {"Vzz_1e21_V_per_m2": -4.83, "asymmetry": 0.74, "Vzz_axis": "along b", "isotope": "69Ga", "quadrupole_coupling_size_MHz": 20.0, "highest_NQR_line_MHz": 10.9}}}, "ground_state": {"method": "r²SCAN", "program": "our DFT code", "energy_above_hull_meV_per_atom": 71, "magnetic_order": "ferromagnetic", "kind_of_order_is_decided_in_this_method": false}, "notes_on_the_results": {"notes": ["The gradient at Pd is what is left of large parts that cancel. In our repeats of gradients over 0.3 × 10²¹ V/m² that passed our other checks, our DFT code's and VASP's sizes differed by over a quarter at 3 of 36 sites of Pd.", "At Sr1, Sr2, Sr3, Sr4 and Pd, a coarser mesh of k-points may change the gradient by up to a quarter, or by 0.04 × 10²¹ V/m² where it is small.", "Where the asymmetry is near 1, Vzz's sign and axis say little.", "The remaining notes are on the crystal's structure and ground state.", "The magnetic order is undecided, since no order with opposed spins was tried. DFT often gives a metal weak moments that the real one lacks, so this one's may not be real."]}, "run_times": {"this_property": ["Our DFT code, r²SCAN single point with electric field gradients (11 atoms, 540 k-points, spin-polarised): 6.0 min on 16 vCPUs (Intel Xeon).", "Our DFT code, r²SCAN single point with electric field gradients on a coarser k-mesh as a check (11 atoms, 243 k-points, spin-polarised): 3.7 min on 16 vCPUs (Intel Xeon).", "Together these used 2.6 vCPU-hours."]}}